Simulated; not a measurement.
{"formula": "GeF3", "space_group": "R-3", "property": "band gap", "method": {"name": "HSE06, without phonons or spin–orbit coupling, but for the values that name the coupling", "program": "dft"}, "notes": ["HSE06's band edges were sought on its k-mesh, at points where the ground state's bands lie at or near their edges, and where its own levels pointed to a narrower gap. So a place that symmetry doesn't fix is usually taken from those bands, and is only rough.", "Coordinates of k are in the reciprocal axes of the conventional cell."], "structure": {"cell": {"a": 5.156, "c": 14.161}, "sites": [["Ge", "3a", 0, 0, 0], ["Ge", "3b", 0, 0, 0.5], ["F", "18f", 0.0084, 0.2897, 0.0738]], "relaxed_in": "r²SCAN", "starting_structure": "a calculated one from the Open Quantum Materials Database"}, "values": {"band_gap_eV": 5.77, "gap_type": "indirect", "valence_top_at": "near k = (0.01, 0.4, 1.3)", "conduction_bottom_at": "zone-boundary point k = (0.5, 0, 0.5)", "least_direct_gap_eV": 5.95, "least_direct_gap_at": "zone-boundary point k = (0, 0, 1.5)", "band_gap_with_spin_orbit_eV": 5.76}, "ground_state": {"method": "r²SCAN", "program": "dft", "energy_above_hull_meV_per_atom": 14, "band_gap_eV": 4.8, "magnetic_order": "none"}, "notes_on_the_results": {"notes": ["The gap with spin–orbit coupling is HSE06's, less the 0.01 eV that the coupling takes from the gap in r²SCAN on this structure.", "The remaining notes are on the crystal's structure and ground state.", "The crystal's relaxation began in space group P-1 with 8 atoms in the primitive cell, and ended within 0.03 Å of the higher symmetry of space group R-3."], "on_the_method": {"known_error": "In our tests on ten ionic halides to which it gave 4 to 6 eV, HSE06 was 1.1 to 2.6 eV narrower than the measured band gap."}}, "run_times": {"this_property": ["HSE06 single point with band energies (8 atoms, 60 k-points, bands at 8 k-points): 12 s on 16 vCPUs (AMD EPYC).", "r²SCAN+SOC single point with band energies (8 atoms, 100 k-points, with a search for the band edges over many further k-points): 8 s on 16 vCPUs (AMD EPYC).", "Together these used 5.3 vCPU-minutes.", "Of these, the runs added for a study of the band edges with spin–orbit coupling (methods run: r²SCAN+SOC) used 2.1 vCPU-minutes.", "A calculation may also rest on runs that weren't added for it."]}}